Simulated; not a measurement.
{"series": "A molecule breaks one of a surface atom's bonds (the etchant: HCl; the proton's relay: none; the surface: amorphous Si₂N₂O with 1.7 NH₂, 3.4 OH and 3.4 NH per nm²; the site: 1; the atom's end groups: (OH); the atom's bonds to the solid: 3; the kind of bond: one to the solid)", "what_changes": "the bond", "about": "These values are gathered from the members' own records, and the series may have further members that aren't given here. A pair of members is compared in the methods that have both. The methods disagree on it if two put it in opposite orders, each by more than any stated margin, and it's otherwise too close to tell if one is within that margin. Signs are counted likewise. A percentage is null where the mean size is within the margin. Agreement between methods doesn't show that they're right.", "quantities": [{"quantity": "the barrier from the lowest earlier minimum on the surface to the saddle, in eV", "methods_and_checks": ["Plane-wave PAW DFT on slabs in VASP 6.6.1, with no zero-point terms. A learned potential proposed the structures, r²SCAN+rVV10 converged them, and any other method is a single point on those. Where 17 saddles from the same search were set against experiments, mostly for small molecules on silicon and metals, r²SCAN+rVV10's energy from the gas was off by 0.38 eV on average (70% of their mean size), and too low in 16. Against seven measured activation energies of eliminations from silanes, halodisilanes and germanes in the gas, r²SCAN+rVV10 with zero-point terms was off by 0.18 eV on average (8%), and missed our mark on the changes between like reactions (0.28 eV off, or about 100% of their mean size). On those molecules ωB97M-V (7%) and CCSD(T) (5%) met our marks. The highest step of one atom's removal didn't predict the measured activation energies of eight whole etches of Si and SiO₂, and missed our mark. Three of those, all by halogens or their atoms, had a stage for which no path to a stable product was found, and the other five were off by 0.8 eV on average (about 80%). These checks, and any counts of repeated searches, are from calculations in our DFT code, another code. The quickest 26 of 28 steps that were searched afresh in both codes had the same sort of outcome, though in one a search found only a part of the path. Their r²SCAN+rVV10 barriers and other energies differed by a mean 0.018 eV (under 2%), and by at most 0.05 eV but for two reaction energies (0.13 and 0.28 eV), whose searches probably found different products. The other 2 weren't compared. RPBE has no dispersion term, so can put a state that dispersion binds, as it does a large adsorbed molecule, far too high. The methods' agreement is therefore also counted without it."], "agreement": {"margin": 0.03, "all methods but RPBE": {"on_each_pair's_order": {"agree": 1, "disagree": 0}}, "all methods": {"on_each_pair's_order": {"agree": 1, "disagree": 0}}, "HSE06-D3(BJ) against r²SCAN+rVV10": {"on_each_pair's_order": {"agree": 1, "disagree": 0}, "mean_difference": 0.025, "mean_absolute_difference_as_percent_of_the_mean_size": 1.9}, "rev-vdW-DF2 against r²SCAN+rVV10": {"on_each_pair's_order": {"agree": 1, "disagree": 0}, "mean_difference": -0.095, "mean_absolute_difference_as_percent_of_the_mean_size": 7.1}, "RPBE against r²SCAN+rVV10": {"on_each_pair's_order": {"agree": 1, "disagree": 0}, "mean_difference": 0.005, "mean_absolute_difference_as_percent_of_the_mean_size": 4.9}}}, {"quantity": "the largest rise on the whole way from the reactants to the products, any desorption included, in eV", "methods_and_checks": ["Plane-wave PAW DFT on slabs in VASP 6.6.1, with no zero-point terms. A learned potential proposed the structures, r²SCAN+rVV10 converged them, and any other method is a single point on those. Where 17 saddles from the same search were set against experiments, mostly for small molecules on silicon and metals, r²SCAN+rVV10's energy from the gas was off by 0.38 eV on average (70% of their mean size), and too low in 16. Against seven measured activation energies of eliminations from silanes, halodisilanes and germanes in the gas, r²SCAN+rVV10 with zero-point terms was off by 0.18 eV on average (8%), and missed our mark on the changes between like reactions (0.28 eV off, or about 100% of their mean size). On those molecules ωB97M-V (7%) and CCSD(T) (5%) met our marks. The highest step of one atom's removal didn't predict the measured activation energies of eight whole etches of Si and SiO₂, and missed our mark. Three of those, all by halogens or their atoms, had a stage for which no path to a stable product was found, and the other five were off by 0.8 eV on average (about 80%). These checks, and any counts of repeated searches, are from calculations in our DFT code, another code. The quickest 26 of 28 steps that were searched afresh in both codes had the same sort of outcome, though in one a search found only a part of the path. Their r²SCAN+rVV10 barriers and other energies differed by a mean 0.018 eV (under 2%), and by at most 0.05 eV but for two reaction energies (0.13 and 0.28 eV), whose searches probably found different products. The other 2 weren't compared. RPBE has no dispersion term, so can put a state that dispersion binds, as it does a large adsorbed molecule, far too high. The methods' agreement is therefore also counted without it."], "agreement": {"margin": 0.03, "all methods but RPBE": {"on_each_pair's_order": {"agree": 1, "disagree": 0}}, "all methods": {"on_each_pair's_order": {"agree": 1, "disagree": 0}}, "HSE06-D3(BJ) against r²SCAN+rVV10": {"on_each_pair's_order": {"agree": 1, "disagree": 0}, "mean_difference": 0.025, "mean_absolute_difference_as_percent_of_the_mean_size": 1.9}, "rev-vdW-DF2 against r²SCAN+rVV10": {"on_each_pair's_order": {"agree": 1, "disagree": 0}, "mean_difference": -0.095, "mean_absolute_difference_as_percent_of_the_mean_size": 7.1}, "RPBE against r²SCAN+rVV10": {"on_each_pair's_order": {"agree": 1, "disagree": 0}, "mean_difference": 0.005, "mean_absolute_difference_as_percent_of_the_mean_size": 4.9}}}, {"quantity": "the saddle's energy from the gas, in eV", "methods_and_checks": ["Plane-wave PAW DFT on slabs in VASP 6.6.1, with no zero-point terms. A learned potential proposed the structures, r²SCAN+rVV10 converged them, and any other method is a single point on those. Where 17 saddles from the same search were set against experiments, mostly for small molecules on silicon and metals, r²SCAN+rVV10's energy from the gas was off by 0.38 eV on average (70% of their mean size), and too low in 16. Against seven measured activation energies of eliminations from silanes, halodisilanes and germanes in the gas, r²SCAN+rVV10 with zero-point terms was off by 0.18 eV on average (8%), and missed our mark on the changes between like reactions (0.28 eV off, or about 100% of their mean size). On those molecules ωB97M-V (7%) and CCSD(T) (5%) met our marks. The highest step of one atom's removal didn't predict the measured activation energies of eight whole etches of Si and SiO₂, and missed our mark. Three of those, all by halogens or their atoms, had a stage for which no path to a stable product was found, and the other five were off by 0.8 eV on average (about 80%). These checks, and any counts of repeated searches, are from calculations in our DFT code, another code. The quickest 26 of 28 steps that were searched afresh in both codes had the same sort of outcome, though in one a search found only a part of the path. Their r²SCAN+rVV10 barriers and other energies differed by a mean 0.018 eV (under 2%), and by at most 0.05 eV but for two reaction energies (0.13 and 0.28 eV), whose searches probably found different products. The other 2 weren't compared. RPBE has no dispersion term, so can put a state that dispersion binds, as it does a large adsorbed molecule, far too high. The methods' agreement is therefore also counted without it."], "agreement": {"margin": 0.03, "all methods but RPBE": {"on_each_pair's_order": {"agree": 1, "disagree": 0}}, "all methods": {"on_each_pair's_order": {"agree": 1, "disagree": 0}}, "HSE06-D3(BJ) against r²SCAN+rVV10": {"on_each_pair's_order": {"agree": 1, "disagree": 0}, "mean_difference": 0.035, "mean_absolute_difference_as_percent_of_the_mean_size": 7.0}, "rev-vdW-DF2 against r²SCAN+rVV10": {"on_each_pair's_order": {"agree": 1, "disagree": 0}, "mean_difference": -0.025, "mean_absolute_difference_as_percent_of_the_mean_size": 5.0}, "RPBE against r²SCAN+rVV10": {"on_each_pair's_order": {"agree": 1, "disagree": 0}, "mean_difference": 0.515, "mean_absolute_difference_as_percent_of_the_mean_size": 103.0}}}, {"quantity": "the adsorption energy, in eV", "methods_and_checks": ["Plane-wave PAW DFT on slabs in VASP 6.6.1, with no zero-point terms. A learned potential proposed the structures, r²SCAN+rVV10 converged them, and any other method is a single point on those. Where 17 saddles from the same search were set against experiments, mostly for small molecules on silicon and metals, r²SCAN+rVV10's energy from the gas was off by 0.38 eV on average (70% of their mean size), and too low in 16. Against seven measured activation energies of eliminations from silanes, halodisilanes and germanes in the gas, r²SCAN+rVV10 with zero-point terms was off by 0.18 eV on average (8%), and missed our mark on the changes between like reactions (0.28 eV off, or about 100% of their mean size). On those molecules ωB97M-V (7%) and CCSD(T) (5%) met our marks. The highest step of one atom's removal didn't predict the measured activation energies of eight whole etches of Si and SiO₂, and missed our mark. Three of those, all by halogens or their atoms, had a stage for which no path to a stable product was found, and the other five were off by 0.8 eV on average (about 80%). These checks, and any counts of repeated searches, are from calculations in our DFT code, another code. The quickest 26 of 28 steps that were searched afresh in both codes had the same sort of outcome, though in one a search found only a part of the path. Their r²SCAN+rVV10 barriers and other energies differed by a mean 0.018 eV (under 2%), and by at most 0.05 eV but for two reaction energies (0.13 and 0.28 eV), whose searches probably found different products. The other 2 weren't compared. RPBE has no dispersion term, so can put a state that dispersion binds, as it does a large adsorbed molecule, far too high. The methods' agreement is therefore also counted without it."], "agreement": {"margin": 0.03, "all methods but RPBE": {"on_each_pair's_order": {"agree": 0, "disagree": 0, "too_close_to_tell": 1}}, "all methods": {"on_each_pair's_order": {"agree": 0, "disagree": 0, "too_close_to_tell": 1}}, "HSE06-D3(BJ) against r²SCAN+rVV10": {"on_each_pair's_order": {"agree": 0, "disagree": 0, "too_close_to_tell": 1}, "mean_difference": 0.01, "mean_absolute_difference_as_percent_of_the_mean_size": 1.2}, "rev-vdW-DF2 against r²SCAN+rVV10": {"on_each_pair's_order": {"agree": 0, "disagree": 0, "too_close_to_tell": 1}, "mean_difference": 0.07, "mean_absolute_difference_as_percent_of_the_mean_size": 8.3}, "RPBE against r²SCAN+rVV10": {"on_each_pair's_order": {"agree": 0, "disagree": 0, "too_close_to_tell": 1}, "mean_difference": 0.51, "mean_absolute_difference_as_percent_of_the_mean_size": 60.7}}}, {"quantity": "the reaction energy, in eV"}]}